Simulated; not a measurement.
{"material": "amorphous SiO₂/largely crystalline HfO₂ with an oxide layer of 50% Ge and 50% Ho", "family": "dipole layers between amorphous silica and largely crystalline hafnia", "design": {"dopant": "Ho", "codopant": "Ge", "share": 50}, "added_cations_1e14_per_cm2": {"Ge": 3.63, "Ho": 3.63}, "method": "Learned potentials made this structure. NEP89 quenched the two films, and PET-MAD relaxed them, and then, with every mass set to 25 u, melted the middle of the stack at 5000 K, held it at 3200 K for 4.5 ps, cooled it to 1400 K in 9 ps and then to 100 K, and relaxed it. r²SCAN in our DFT code at 500 eV (PAW, Γ point, dipole correction) then relaxed it for up to 12 steps, towards 0.12 eV/Å. Atoms tagged 0 stayed where the potentials put them, and those tagged 2 moved as one body. The undoped stacks' and crystalline oxides' values were calculated beforehand in our DFT code, with the same PAW files. A threshold shift is the vacuum step of a blank, which is the same stack with a layer of HfO₂, less this stack's. The learned potential is poor for open 4f shells, so it melted Y in place of Ho, and only the DFT relaxation tells the two apart. There Ho is trivalent, with its 4f electrons held in the core, so their levels are left out of the gap.", "check_against_measurements": "This method missed its check: for six elements, differences between mean shifts were 0.32 V off, where 0.25 was allowed and predicting no change gives 0.44. That supports a large change's direction, and not its size. The other quantities are unchecked. No measured shift was compared for Ge. No measured shift was compared for Ho.", "limits": "There is no silicon channel, gate metal or fixed charge, and the layer was put at the interface by hand. The potentials have no explicit long-range electrostatics. PET-MAD's energies favour large dipoles more than r²SCAN's do, so it probably exaggerates differences between layers. The slab's free faces can set its gap. The melt's height is fixed by an assumed volume for each oxide, which the added thickness mostly repeats.", "note": "This is one small glass. Its step scatters from glass to glass by 0.6 to 1.2 V, depending on the layer, so only the mean of many is a prediction. A state's shares are as our DFT code divides it among the atoms, and another division would give other shares.", "caution": "Some of these results are doubtful; see the notes after them.", "zero_of_the_shifts": "The blank only adds HfO₂ to HfO₂, which should shift nothing, yet its vacuum step lies 0.26 ± 0.05 V from that of the stack with no layer, for an unknown cause. So the zero of these shifts is unsure by about that much, and those from the blank were mostly more negative than the measured ones. This layer's mean shift is negative from the blank and positive from the stack with no layer, so the calculation doesn't show which way it moves a threshold.", "threshold_shift_of_all_cells_V": {"mean": -0.225, "standard_error": 0.069, "cells": 126, "mean_from_the_stack_with_no_layer": 0.033}, "r2SCAN": {"vacuum_step_hafnia_less_silica_eV": -1.943, "slab_gap_eV": 4.254, "highest_filled_state_shares": {"O": 0.95, "Si": 0.01, "Hf": 0.02, "Ho": 0.01, "Ge": 0.01}, "lowest_empty_state_shares": {"O": 0.39, "Si": 0.0, "Hf": 0.6, "Ho": 0.01, "Ge": 0.0}, "threshold_shift_V": 0.853, "largest_force_left_eV_per_angstrom": 0.309, "dopants": {"Ge": {"effective_coordination_number": 3.92, "oxygen_bond_angstrom": 1.748, "share_of_its_oxygens_on_Si": 0.2, "share_of_its_oxygens_on_Hf": 0.73}, "Ho": {"effective_coordination_number": 4.76, "oxygen_bond_angstrom": 2.229, "share_of_its_oxygens_on_Si": 0.33, "share_of_its_oxygens_on_Hf": 0.78}}, "Si_O_Si_bridges": 41, "oxygens_on_one_Si": 14, "O_O_bonds": 0}, "structure_from_the_learned_potentials": {"cell_angstrom": [10.5, 10.5, 29.0], "elements": "O O O Si O O Si Si O O O O O O Si O O Si Si O O O Si O O Si Si Si Si O O O Si Si O O O O O O O O O Si O Si O O O O O O Si Si Si O Si O Si O Si O O Si O Si Si O O O O O O O Hf Hf O O O Hf O O O Hf O Hf Hf O O O O Hf O Hf O O Hf O Hf O Hf O O Hf O Hf O O O O O O Hf O O O O Hf Hf Hf O O O O O Hf O Hf O O O Hf Hf Hf O O Hf O Hf O O O O O O O O Ho O O Ge Ho O O O O Ge Ho Ge O O Ge O O Ho O", "tags": "0101010001001100011110011111000000101000011100110011001110000000111100112121111221111222211111112111122221221222211122112221111212112112212211211111111111111111111111", "positions_angstrom": [[1.491, 1.993, 8.669], [2.053, 4.176, 10.091], [9.067, 2.102, 5.163], [4.368, 7.524, 11.847], [9.126, 8.83, 7.321], [6.554, 9.421, 14.873], [10.117, 4.784, 8.045], [3.852, 3.66, 6.332], [1.049, 8.034, 7.388], [4.288, 8.26, 10.387], [8.272, 7.332, 5.32], [5.706, 0.946, 7.89], [7.556, 2.217, 9.544], [0.366, 10.136, 8.758], [5.2, 6.271, 6.947], [8.322, 10.027, 5.126], [3.523, 3.583, 7.892], [0.791, 0.9, 9.62], [2.144, 8.515, 13.376], [0.296, 5.904, 11.433], [8.376, 9.165, 12.329], [2.605, 4.09, 5.42], [10.39, 8.672, 8.323], [1.857, 0.449, 10.781], [5.917, 7.272, 12.144], [8.626, 2.201, 10.797], [7.468, 10.185, 11.444], [9.378, 5.073, 11.047], [1.323, 4.971, 5.794], [8.034, 4.657, 5.517], [4.728, 7.453, 5.941], [4.507, 6.543, 8.394], [7.152, 0.854, 8.641], [3.943, 8.838, 6.237], [2.15, 7.185, 9.622], [4.949, 4.838, 6.242], [9.737, 4.718, 9.549], [9.481, 3.463, 7.341], [6.614, 1.457, 5.444], [8.233, 0.871, 7.422], [0.058, 4.29, 5.055], [7.41, 10.167, 9.765], [2.209, 2.505, 12.449], [3.591, 7.74, 9.026], [1.112, 4.947, 7.422], [1.286, 8.006, 5.775], [10.016, 1.577, 10.3], [3.695, 2.186, 10.17], [4.82, 10.1, 5.81], [6.773, 6.34, 7.208], [9.025, 3.586, 11.625], [10.206, 7.846, 9.729], [9.26, 3.594, 5.724], [5.319, 1.043, 6.3], [2.678, 3.055, 9.157], [3.766, 8.565, 13.004], [2.962, 1.47, 11.416], [9.29, 6.03, 7.405], [9.034, 8.709, 5.696], [0.013, 8.662, 5.047], [8.076, 6.075, 6.324], [2.578, 8.879, 5.386], [1.52, 6.485, 5.298], [8.101, 0.973, 5.799], [5.971, 10.077, 11.981], [0.917, 7.307, 10.676], [9.408, 9.197, 16.912], [1.364, 8.098, 12.005], [3.565, 8.89, 7.816], [4.25, 2.17, 5.904], [3.801, 0.806, 12.63], [7.988, 1.2, 11.888], [6.819, 5.416, 23.247], [2.191, 4.362, 20.003], [4.107, 5.653, 23.347], [1.778, 8.187, 19.025], [3.295, 9.223, 18.291], [3.385, 9.749, 21.143], [10.18, 7.662, 14.37], [4.224, 1.751, 23.386], [8.131, 0.302, 23.389], [5.829, 9.167, 17.663], [0.907, 3.198, 16.732], [8.389, 8.576, 14.263], [7.816, 3.832, 20.144], [6.889, 7.344, 22.56], [1.325, 3.609, 21.778], [5.186, 7.366, 23.78], [10.405, 3.534, 23.366], [5.279, 7.114, 19.216], [3.442, 2.688, 15.196], [2.397, 1.222, 14.21], [0.089, 7.258, 20.015], [1.399, 4.697, 17.947], [8.374, 1.249, 21.013], [6.431, 4.464, 13.119], [9.482, 9.124, 23.182], [2.227, 7.385, 14.646], [6.611, 3.589, 18.335], [6.448, 1.643, 14.693], [4.902, 9.165, 19.603], [7.948, 8.102, 23.953], [8.234, 6.226, 21.416], [9.097, 5.153, 22.94], [5.614, 2.0, 21.953], [9.447, 8.985, 19.767], [2.638, 2.16, 22.304], [4.818, 5.44, 21.532], [8.215, 7.557, 19.104], [2.253, 5.066, 22.784], [2.902, 0.042, 23.546], [8.406, 9.057, 21.471], [6.309, 3.922, 21.798], [8.916, 3.68, 15.142], [2.729, 7.122, 20.552], [7.91, 2.196, 17.764], [10.18, 6.813, 23.426], [4.097, 8.98, 23.016], [6.711, 7.219, 17.546], [5.415, 0.12, 13.789], [4.554, 3.701, 23.861], [5.415, 0.061, 23.506], [7.942, 3.34, 22.845], [0.567, 1.953, 14.413], [10.171, 4.217, 18.894], [8.945, 5.679, 19.618], [5.281, 4.004, 19.742], [9.309, 1.845, 22.723], [2.51, 6.504, 18.131], [0.13, 0.396, 23.334], [5.318, 6.886, 16.268], [7.033, 3.52, 14.721], [6.751, 0.16, 21.88], [3.88, 5.57, 19.582], [0.76, 9.997, 19.933], [2.8, 7.394, 23.242], [1.611, 0.264, 21.813], [3.452, 4.206, 17.67], [1.217, 6.871, 22.035], [5.722, 8.815, 21.613], [0.33, 1.923, 21.154], [10.407, 5.118, 21.383], [0.759, 8.84, 22.149], [6.18, 0.103, 19.902], [5.871, 4.01, 16.28], [3.54, 6.162, 12.001], [8.794, 10.147, 18.178], [6.874, 0.428, 16.853], [7.53, 5.359, 18.036], [0.41, 5.91, 16.646], [4.296, 3.086, 16.622], [2.12, 4.651, 12.143], [8.145, 6.019, 11.364], [0.261, 8.65, 17.617], [5.245, 1.942, 17.563], [3.927, 10.456, 15.172], [0.14, 3.417, 15.18], [4.015, 8.499, 16.255], [7.002, 6.07, 12.711], [0.842, 4.852, 14.22], [1.609, 9.911, 13.9], [0.694, 6.478, 15.053], [9.193, 10.099, 15.598], [8.324, 8.011, 16.527], [9.386, 2.12, 19.296], [7.711, 6.676, 14.151]]}, "structure_after_r2SCAN": {"cell_angstrom": [10.5, 10.5, 29.0], "elements": "O O O Si O O Si Si O O O O O O Si O O Si Si O O O Si O O Si Si Si Si O O O Si Si O O O O O O O O O Si O Si O O O O O O Si Si Si O Si O Si O Si O O Si O Si Si O O O O O O O Hf Hf O O O Hf O O O Hf O Hf Hf O O O O Hf O Hf O O Hf O Hf O Hf O O Hf O Hf O O O O O O Hf O O O O Hf Hf Hf O O O O O Hf O Hf O O O Hf Hf Hf O O Hf O Hf O O O O O O O O Ho O O Ge Ho O O O O Ge Ho Ge O O Ge O O Ho O", "tags": "0101010001001100011110011111000000101000011100110011001110000000111100112121111221111222211111112111122221221222211122112221111212112112212211211111111111111111111111", "positions_angstrom": [[1.491, 1.993, 8.669], [2.074, 4.17, 10.092], [9.067, 2.102, 5.163], [4.348, 7.51, 11.8], [9.126, 8.83, 7.321], [6.429, 9.554, 14.588], [10.117, 4.784, 8.045], [3.852, 3.66, 6.332], [1.049, 8.034, 7.388], [4.229, 8.299, 10.376], [8.272, 7.332, 5.32], [5.706, 0.946, 7.89], [7.535, 2.203, 9.57], [0.346, 10.147, 8.717], [5.2, 6.271, 6.947], [8.322, 10.027, 5.126], [3.523, 3.583, 7.892], [0.765, 0.898, 9.59], [2.112, 8.433, 13.304], [0.351, 5.914, 11.43], [8.198, 9.029, 12.146], [2.605, 4.09, 5.42], [10.39, 8.672, 8.323], [1.814, 0.404, 10.742], [5.926, 7.266, 11.986], [8.623, 2.18, 10.81], [7.4, 10.166, 11.343], [9.431, 5.054, 11.055], [1.323, 4.971, 5.794], [8.034, 4.657, 5.517], [4.728, 7.453, 5.941], [4.507, 6.543, 8.394], [7.152, 0.854, 8.641], [3.943, 8.838, 6.237], [2.141, 7.167, 9.599], [4.949, 4.838, 6.242], [9.793, 4.714, 9.559], [9.481, 3.463, 7.341], [6.614, 1.457, 5.444], [8.233, 0.871, 7.422], [0.058, 4.29, 5.055], [7.41, 10.129, 9.688], [2.123, 2.45, 12.385], [3.577, 7.739, 9.01], [1.112, 4.947, 7.422], [1.286, 8.006, 5.775], [10.004, 1.582, 10.274], [3.68, 2.156, 10.164], [4.82, 10.1, 5.81], [6.773, 6.34, 7.208], [9.048, 3.568, 11.622], [10.192, 7.836, 9.711], [9.26, 3.594, 5.724], [5.319, 1.043, 6.3], [2.68, 3.046, 9.15], [3.733, 8.468, 13.005], [2.91, 1.418, 11.369], [9.29, 6.03, 7.405], [9.034, 8.709, 5.696], [0.013, 8.662, 5.047], [8.076, 6.075, 6.324], [2.578, 8.879, 5.386], [1.52, 6.485, 5.298], [8.101, 0.973, 5.799], [5.884, 10.242, 11.829], [0.914, 7.323, 10.649], [8.957, 9.34, 16.534], [1.313, 8.271, 11.9], [3.565, 8.89, 7.816], [4.25, 2.17, 5.904], [3.699, 0.723, 12.598], [8.014, 1.127, 11.872], [6.283, 5.836, 22.958], [1.692, 4.728, 19.727], [3.571, 6.073, 23.058], [1.244, 8.56, 18.777], [2.765, 9.574, 17.99], [2.843, 10.153, 20.84], [9.808, 7.326, 13.764], [3.688, 2.17, 23.097], [7.595, 0.721, 23.1], [5.295, 9.46, 17.39], [0.588, 3.307, 16.69], [8.112, 8.386, 14.034], [7.347, 4.234, 19.892], [6.353, 7.763, 22.271], [0.789, 4.029, 21.488], [4.65, 7.786, 23.491], [9.869, 3.953, 23.077], [4.755, 7.473, 18.96], [3.107, 3.054, 14.92], [2.375, 1.279, 14.167], [-0.479, 7.719, 19.81], [0.933, 5.001, 17.695], [7.85, 1.65, 20.708], [6.266, 4.289, 12.766], [8.946, 9.543, 22.893], [1.944, 7.149, 14.346], [6.123, 3.987, 18.144], [6.346, 1.988, 14.672], [4.364, 9.51, 19.32], [7.412, 8.521, 23.664], [7.698, 6.646, 21.127], [8.562, 5.573, 22.651], [5.078, 2.42, 21.664], [8.872, 9.454, 19.402], [2.102, 2.579, 22.016], [4.282, 5.86, 21.243], [7.653, 7.983, 18.84], [1.717, 5.485, 22.495], [2.366, 0.462, 23.257], [7.87, 9.476, 21.182], [5.773, 4.341, 21.509], [8.771, 3.688, 15.01], [2.21, 7.519, 20.296], [7.37, 2.543, 17.619], [9.645, 7.233, 23.137], [3.561, 9.4, 22.727], [6.187, 7.56, 17.254], [5.512, 0.433, 13.644], [4.019, 4.12, 23.572], [4.879, 0.48, 23.217], [7.406, 3.76, 22.556], [0.486, 1.797, 14.452], [9.664, 4.661, 18.613], [8.454, 6.14, 19.355], [4.781, 4.394, 19.53], [8.773, 2.265, 22.434], [1.927, 6.872, 17.912], [-0.406, 0.815, 23.045], [4.777, 7.233, 16.005], [6.885, 3.894, 14.62], [6.215, 0.58, 21.592], [3.364, 5.967, 19.309], [0.174, 10.462, 19.645], [2.264, 7.813, 22.953], [1.075, 0.683, 21.524], [3.043, 4.712, 17.364], [0.681, 7.29, 21.746], [5.186, 9.234, 21.324], [-0.209, 2.355, 20.879], [9.873, 5.533, 21.088], [0.223, 9.259, 21.86], [5.662, 0.468, 19.539], [5.507, 4.387, 16.038], [3.553, 6.128, 11.909], [8.23, 10.408, 17.611], [6.151, 0.868, 16.822], [7.026, 5.747, 17.808], [-0.015, 6.054, 16.289], [3.895, 3.579, 16.346], [2.146, 4.616, 12.127], [8.181, 5.996, 11.332], [-0.302, 8.879, 17.471], [4.687, 2.43, 17.419], [4.09, 10.917, 15.194], [-0.038, 3.311, 15.053], [3.529, 8.886, 15.969], [6.859, 5.913, 12.486], [0.665, 4.67, 14.018], [1.887, 9.733, 14.249], [0.367, 6.352, 14.651], [9.198, 9.819, 15.045], [7.917, 8.088, 16.236], [8.92, 2.629, 19.05], [7.334, 6.326, 14.116]]}, "notes_on_the_results": {"known_limit": "Where our DFT code holds a lanthanide's 4f shell in the core, it uses pslibrary's PAW files with an added f projector. That projector was set by agreement with VASP, so a repeat in VASP isn't wholly independent. "}, "run_times": ["melt and quench of 2 cells with the learned potential PET-MAD, 64 runs (166 atoms): 2,345 to 5,804 s each on 4 vCPUs (AMD EPYC, Intel Xeon).", "r²SCAN relaxation in our DFT code, 127 runs (166 atoms): 104 to 1,293 s each on 16 vCPUs (AMD EPYC, Intel Xeon).", "HSE06 single point in our DFT code, 4 runs (166 atoms): 643 to 992 s each on 16 vCPUs (AMD EPYC)."]}